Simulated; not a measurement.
{"material": "amorphous SiO₂/largely crystalline HfO₂ with an oxide layer of 75% B and 25% Li", "family": "dipole layers between amorphous silica and largely crystalline hafnia", "design": {"dopant": "Li", "codopant": "B", "share": 75}, "added_cations_1e14_per_cm2": {"B": 5.44, "Li": 1.81}, "method": "Learned potentials made this structure. NEP89 quenched the two films, and PET-MAD relaxed them, and then, with every mass set to 25 u, melted the middle of the stack at 5000 K, held it at 3200 K for 4.5 ps, cooled it to 1400 K in 9 ps and then to 100 K, and relaxed it. r²SCAN at 500 eV (PAW, Γ point, dipole correction) then relaxed it for up to 12 steps, towards 0.12 eV/Å. Atoms tagged 0 stayed where the potentials put them, and those tagged 2 moved as one body. The undoped stacks' and crystalline oxides' values were calculated beforehand in the DFT code, with the same PAW files. A threshold shift is the vacuum step of a blank, which is the same stack with a layer of HfO₂, less this stack's.", "check_against_measurements": "This method missed its check: for six elements, differences between mean shifts were 0.32 V off, where 0.25 was allowed and predicting no change gives 0.44. That supports a large change's direction, and not its size. The other quantities are unchecked. No measured shift was compared for B. No measured shift was compared for Li.", "limits": "There is no silicon channel, gate metal or fixed charge, and the layer was put at the interface by hand. The potentials have no explicit long-range electrostatics. PET-MAD's energies favour large dipoles more than r²SCAN's do, so it probably exaggerates differences between layers. The slab's free faces can set its gap. The melt's height is fixed by an assumed volume for each oxide, which the added thickness mostly repeats.", "note": "This is one small glass. Its step scatters from glass to glass by 0.6 to 1.2 V, depending on the layer, so only the mean of many is a prediction. A state's shares are as the DFT code divides it among the atoms, and another division would give other shares.", "zero_of_the_shifts": "The blank only adds HfO₂ to HfO₂, which should shift nothing, yet its vacuum step lies 0.26 ± 0.05 V from that of the stack with no layer, for an unknown cause. So the zero of these shifts is unsure by about that much, and those from the blank were mostly more negative than the measured ones.", "threshold_shift_of_all_cells_V": {"mean": -0.619, "standard_error": 0.096, "cells": 128, "mean_from_the_stack_with_no_layer": -0.355}, "r2SCAN": {"vacuum_step_hafnia_less_silica_eV": -0.532, "slab_gap_eV": 3.559, "highest_filled_state_shares": {"O": 0.9, "Si": 0.0, "Hf": 0.01, "Li": 0.03, "B": 0.05}, "lowest_empty_state_shares": {"O": 0.39, "Si": 0.0, "Hf": 0.61, "Li": 0.0, "B": 0.0}, "threshold_shift_V": -1.056, "largest_force_left_eV_per_angstrom": 0.105, "dopants": {"B": {"effective_coordination_number": 2.91, "oxygen_bond_angstrom": 1.369, "share_of_its_oxygens_on_Si": 0.11, "share_of_its_oxygens_on_Hf": 0.83}, "Li": {"effective_coordination_number": 3.07, "oxygen_bond_angstrom": 1.925, "share_of_its_oxygens_on_Si": 0.14, "share_of_its_oxygens_on_Hf": 0.86}}, "Si_O_Si_bridges": 46, "oxygens_on_one_Si": 4, "O_O_bonds": 0}, "structure_from_the_learned_potentials": {"cell_angstrom": [10.5, 10.5, 28.0], "elements": "O Si O O Si O O O O O O O Si Si O O Si Si O O Si O O O O O O Si Si O Si Si O Si Si Si O Si O O O Si Si O O O O O Si Si O O Si Si O O O O O O Si O O O O Si O O O O Si O O O O Hf O O Hf O O O O O O O Hf O O O O O O Hf O O O O Hf O O O Hf Hf O O Hf Hf O O O O O O O O Hf O Hf O Hf Hf O Hf O Hf O Hf O Hf Hf O Hf O O Hf O Hf Hf O O Hf O Hf O O O Li B O B B O O B O B B O O O Li", "tags": "111010100010011100000100100111111011000101011111000100100001010010110010122222112211112221212122112212111122211111121222122221212111212122211211111111111111111111", "positions_angstrom": [[1.34, 3.884, 11.882], [1.91, 6.702, 10.865], [0.198, 1.68, 10.764], [10.174, 3.996, 5.022], [6.34, 1.558, 10.976], [6.128, 1.006, 5.5], [5.329, 1.63, 9.728], [4.032, 7.667, 8.124], [0.287, 7.834, 7.338], [8.171, 8.088, 7.688], [5.909, 0.364, 12.006], [9.475, 1.37, 5.414], [5.433, 10.312, 6.395], [3.202, 4.314, 9.309], [9.687, 8.631, 9.66], [10.295, 9.609, 11.883], [9.619, 8.668, 8.088], [2.504, 10.096, 6.656], [2.319, 4.42, 5.401], [2.261, 8.677, 5.854], [0.765, 8.012, 5.794], [6.881, 6.973, 9.731], [1.303, 0.606, 6.283], [10.314, 9.224, 5.183], [8.446, 7.526, 11.759], [5.412, 8.695, 6.077], [7.575, 3.194, 5.324], [2.506, 4.625, 12.754], [4.996, 9.428, 11.733], [2.29, 5.594, 9.739], [6.959, 7.033, 11.338], [10.377, 0.736, 12.075], [10.311, 4.03, 9.591], [4.936, 7.294, 6.82], [5.327, 4.356, 11.545], [0.871, 3.137, 10.485], [6.409, 2.52, 7.627], [6.594, 1.3, 8.688], [6.242, 6.45, 7.267], [2.295, 3.013, 9.681], [8.523, 5.543, 8.246], [9.819, 8.211, 11.205], [10.264, 0.127, 6.067], [7.365, 1.386, 14.489], [4.078, 4.162, 12.552], [3.962, 9.453, 12.925], [6.365, 5.571, 11.839], [5.975, 8.169, 11.892], [9.132, 2.937, 5.731], [0.816, 5.0, 5.655], [6.099, 10.469, 7.878], [2.434, 8.088, 10.245], [6.217, 2.586, 6.002], [9.75, 4.507, 8.12], [2.566, 6.188, 12.26], [9.269, 3.171, 7.335], [0.504, 5.069, 7.253], [4.152, 6.164, 5.943], [0.719, 6.55, 5.09], [4.496, 9.481, 10.175], [3.755, 4.588, 6.174], [4.663, 4.419, 10.067], [2.544, 9.824, 8.248], [3.454, 4.271, 7.737], [0.896, 3.347, 18.536], [7.463, 6.754, 8.26], [7.647, 1.266, 9.955], [8.872, 1.189, 12.594], [3.888, 0.28, 6.254], [4.923, 3.544, 5.675], [3.409, 8.778, 9.17], [9.679, 10.195, 7.53], [3.704, 9.576, 17.129], [2.63, 2.458, 20.958], [10.404, 2.45, 21.152], [4.034, 7.7, 21.448], [2.662, 0.702, 22.908], [7.914, 0.702, 22.909], [9.611, 2.503, 18.743], [8.091, 2.599, 17.309], [10.398, 5.947, 21.157], [7.908, 4.201, 22.923], [5.26, 3.179, 15.086], [9.024, 0.643, 19.36], [10.232, 1.194, 17.054], [9.035, 4.306, 19.377], [9.281, 4.197, 21.448], [2.658, 4.199, 22.918], [0.223, 0.695, 22.967], [8.92, 6.284, 17.158], [2.621, 5.944, 20.96], [1.386, 0.732, 18.735], [7.871, 5.945, 20.962], [7.801, 5.961, 18.8], [7.881, 2.461, 20.962], [10.405, 9.445, 21.149], [3.286, 1.701, 13.604], [3.848, 7.715, 19.294], [1.372, 2.45, 22.54], [7.911, 7.698, 22.913], [0.971, 9.578, 17.263], [5.469, 7.705, 22.978], [5.267, 1.726, 13.916], [3.737, 9.259, 14.964], [2.248, 4.517, 14.34], [5.792, 2.481, 17.88], [4.034, 4.201, 21.447], [6.623, 2.453, 22.545], [5.15, 9.449, 21.156], [3.316, 2.314, 16.945], [8.841, 9.282, 17.167], [1.422, 7.487, 18.596], [9.196, 7.75, 19.287], [3.677, 4.223, 19.359], [4.822, 5.652, 15.517], [0.219, 7.698, 22.972], [4.847, 0.831, 17.341], [5.474, 0.701, 22.97], [9.286, 7.696, 21.445], [5.467, 4.201, 22.976], [10.283, 7.866, 17.455], [4.04, 0.703, 21.444], [2.659, 7.698, 22.915], [6.618, 5.95, 22.548], [5.155, 2.454, 21.155], [8.331, 0.614, 16.366], [5.147, 5.953, 21.161], [2.594, 9.333, 18.738], [2.628, 9.448, 20.959], [2.848, 6.043, 18.845], [3.595, 4.064, 15.779], [6.661, 7.616, 18.756], [1.371, 9.445, 22.54], [3.101, 7.354, 15.277], [7.88, 9.448, 20.96], [2.612, 2.55, 18.828], [0.217, 4.197, 22.974], [9.291, 0.697, 21.442], [6.621, 9.45, 22.542], [3.882, 0.671, 19.217], [5.363, 7.897, 15.082], [1.367, 5.945, 22.544], [6.707, 0.003, 17.562], [7.698, 9.257, 18.882], [1.024, 1.164, 13.099], [10.494, 6.938, 15.668], [6.768, 4.591, 17.859], [1.632, 6.229, 15.216], [0.66, 0.359, 17.622], [6.169, 2.915, 11.886], [4.43, 6.931, 15.314], [2.16, 0.923, 13.833], [9.169, 10.495, 14.66], [2.631, 5.232, 17.08], [9.232, 6.284, 15.722], [5.033, 0.368, 15.331], [8.471, 0.831, 13.856], [6.856, 3.253, 17.679], [8.414, 5.907, 14.81], [2.159, 10.451, 14.763], [0.371, 6.984, 11.249], [6.645, 6.209, 15.023]]}, "structure_after_r2SCAN": {"cell_angstrom": [10.5, 10.5, 28.0], "elements": "O Si O O Si O O O O O O O Si Si O O Si Si O O Si O O O O O O Si Si O Si Si O Si Si Si O Si O O O Si Si O O O O O Si Si O O Si Si O O O O O O Si O O O O Si O O O O Si O O O O Hf O O Hf O O O O O O O Hf O O O O O O Hf O O O O Hf O O O Hf Hf O O Hf Hf O O O O O O O O Hf O Hf O Hf Hf O Hf O Hf O Hf O Hf Hf O Hf O O Hf O Hf Hf O O Hf O Hf O O O Li B O B B O O B O B B O O O Li", "tags": "111010100010011100000100100111111011000101011111000100100001010010110010122222112211112221212122112212111122211111121222122221212111212122211211111111111111111111", "positions_angstrom": [[1.31, 3.868, 11.86], [1.87, 6.682, 10.847], [0.127, 1.673, 10.777], [10.174, 3.996, 5.022], [6.298, 1.545, 10.98], [6.128, 1.006, 5.5], [5.309, 1.62, 9.712], [4.032, 7.667, 8.124], [0.287, 7.834, 7.338], [8.171, 8.088, 7.688], [5.856, 0.347, 11.996], [9.475, 1.37, 5.414], [5.433, 10.312, 6.395], [3.149, 4.293, 9.302], [9.688, 8.616, 9.659], [10.242, 9.604, 11.887], [9.619, 8.668, 8.088], [2.504, 10.096, 6.656], [2.319, 4.42, 5.401], [2.261, 8.677, 5.854], [0.765, 8.012, 5.794], [6.865, 6.969, 9.726], [1.303, 0.606, 6.283], [10.314, 9.224, 5.183], [8.403, 7.525, 11.751], [5.412, 8.695, 6.077], [7.575, 3.194, 5.324], [2.453, 4.614, 12.753], [4.948, 9.416, 11.742], [2.23, 5.575, 9.714], [6.917, 7.02, 11.336], [10.28, 0.733, 12.087], [10.274, 4.024, 9.593], [4.936, 7.294, 6.82], [5.269, 4.34, 11.559], [0.825, 3.114, 10.481], [6.409, 2.52, 7.627], [6.594, 1.3, 8.688], [6.242, 6.45, 7.267], [2.237, 2.987, 9.651], [8.523, 5.543, 8.246], [9.785, 8.2, 11.21], [10.264, 0.127, 6.067], [7.209, 1.343, 14.457], [4.033, 4.145, 12.585], [3.916, 9.459, 12.938], [6.316, 5.556, 11.82], [5.917, 8.145, 11.886], [9.132, 2.937, 5.731], [0.816, 5.0, 5.655], [6.099, 10.469, 7.878], [2.4, 8.062, 10.223], [6.217, 2.586, 6.002], [9.75, 4.507, 8.12], [2.544, 6.165, 12.229], [9.269, 3.171, 7.335], [0.504, 5.069, 7.253], [4.152, 6.164, 5.943], [0.719, 6.55, 5.09], [4.457, 9.469, 10.184], [3.755, 4.588, 6.174], [4.591, 4.396, 10.088], [2.544, 9.824, 8.248], [3.454, 4.271, 7.737], [0.62, 3.33, 18.544], [7.463, 6.754, 8.26], [7.623, 1.262, 9.97], [8.769, 1.15, 12.608], [3.888, 0.28, 6.254], [4.923, 3.544, 5.675], [3.388, 8.765, 9.17], [9.679, 10.195, 7.53], [3.435, 9.525, 17.117], [2.295, 2.416, 20.969], [10.069, 2.408, 21.163], [3.699, 7.657, 21.459], [2.327, 0.659, 22.92], [7.579, 0.66, 22.92], [9.331, 2.473, 18.77], [7.802, 2.551, 17.331], [10.063, 5.904, 21.168], [7.573, 4.158, 22.934], [5.114, 3.077, 15.168], [8.727, 0.605, 19.364], [9.96, 1.169, 17.085], [8.726, 4.269, 19.38], [8.946, 4.154, 21.459], [2.323, 4.156, 22.929], [-0.112, 0.653, 22.978], [8.595, 6.278, 17.139], [2.286, 5.902, 20.972], [1.095, 0.705, 18.773], [7.536, 5.902, 20.973], [7.5, 5.921, 18.797], [7.546, 2.418, 20.973], [10.07, 9.402, 21.16], [3.159, 1.701, 13.618], [3.538, 7.665, 19.298], [1.037, 2.407, 22.551], [7.576, 7.655, 22.924], [0.685, 9.546, 17.303], [5.134, 7.662, 22.989], [5.14, 1.672, 13.951], [3.571, 9.201, 14.97], [2.128, 4.49, 14.322], [5.503, 2.446, 17.946], [3.699, 4.158, 21.458], [6.288, 2.41, 22.556], [4.816, 9.407, 21.167], [3.053, 2.272, 16.959], [8.561, 9.254, 17.171], [1.126, 7.432, 18.589], [8.899, 7.706, 19.289], [3.366, 4.181, 19.372], [4.642, 5.579, 15.432], [-0.116, 7.656, 22.984], [4.58, 0.802, 17.352], [5.139, 0.658, 22.981], [8.951, 7.653, 21.456], [5.132, 4.158, 22.988], [9.99, 7.827, 17.473], [3.705, 0.66, 21.455], [2.324, 7.655, 22.926], [6.283, 5.908, 22.559], [4.82, 2.411, 21.166], [8.088, 0.574, 16.39], [4.812, 5.91, 21.172], [2.323, 9.296, 18.732], [2.294, 9.406, 20.97], [2.543, 6.0, 18.847], [3.429, 4.01, 15.784], [6.371, 7.58, 18.757], [1.036, 9.403, 22.551], [2.926, 7.296, 15.206], [7.546, 9.406, 20.972], [2.327, 2.512, 18.84], [-0.118, 4.154, 22.985], [8.956, 0.655, 21.454], [6.286, 9.407, 22.553], [3.588, 0.609, 19.214], [5.2, 7.84, 15.098], [1.032, 5.902, 22.555], [6.436, -0.018, 17.594], [7.4, 9.219, 18.89], [0.896, 1.186, 13.126], [10.275, 6.84, 15.73], [6.488, 4.554, 17.833], [1.457, 6.136, 15.345], [0.375, 0.329, 17.662], [6.11, 2.905, 11.875], [4.255, 6.867, 15.262], [2.038, 0.92, 13.842], [9.021, 10.477, 14.707], [2.455, 5.22, 17.046], [8.996, 6.216, 15.721], [4.862, 0.314, 15.356], [8.348, 0.798, 13.871], [6.572, 3.207, 17.693], [8.221, 5.828, 14.776], [2.032, 10.432, 14.755], [0.336, 6.972, 11.253], [6.471, 6.192, 15.084]]}, "run_times": ["melt and quench of 2 cells with the learned potential PET-MAD, 64 runs (162 atoms): 2,270 to 5,914 s each on 4 vCPUs (AMD EPYC, Intel Xeon).", "r²SCAN relaxation, 128 runs (162 atoms): 100 to 643 s each on 16 vCPUs (AMD EPYC, Intel Xeon).", "HSE06 single point, 4 runs (162 atoms): 391 to 588 s each on 16 vCPUs (AMD EPYC)."]}